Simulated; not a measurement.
{"formula": "Sb3AsSe6", "space_group": "P2_1/m", "property": "relaxed structure and formation energy", "method": {"name": "r²SCAN+rVV10", "program": "dft", "known_error": "On layered crystals in our tests, it missed measured formation enthalpies by 0.08 eV per atom and volumes by 1.9% on average. Its competing phases and elements may have used one too. Put on one zero, their energies agreed within 0.13 meV per atom in nine of ten, but about one magnetic run in fifty ended in another state."}, "notes": ["The values with spin–orbit coupling rest on a further run, with no atom moved. All the others leave it out.", "The hull is built from a list of measured and predicted phases of these elements, in the same method. Most of those were relaxed by a learned potential and then loosely by DFT, which in a few left the potential's cell as it was.", "A label such as Sb1 counts that element's sites, in the structure's order.", "The formation energy is relative to rhombohedral Sb, grey As and trigonal Se.", "Our list of phases has no other structure of this formula, so none was compared."], "caution": "Some of these results are doubtful; see the notes after them.", "structure": {"cell": {"a": 11.885, "b": 3.915, "c": 12.497, "beta": 106.19}, "sites": [["Sb", "2e", 0.0604, 0.25, 0.3418], ["Sb", "2e", 0.4304, 0.25, 0.8607], ["Sb", "2e", 0.645, 0.25, 0.5652], ["As", "2e", 0.8254, 0.25, 0.0534], ["Se", "2e", 0.0347, 0.25, 0.8815], ["Se", "2e", 0.2438, 0.25, 0.2669], ["Se", "2e", 0.3849, 0.25, 0.0552], ["Se", "2e", 0.4249, 0.25, 0.604], ["Se", "2e", 0.7478, 0.25, 0.2128], ["Se", "2e", 0.8666, 0.25, 0.5075]], "relaxed_in": "r²SCAN+rVV10", "before_relaxation": {"source": "a calculated one from the Alexandria database", "space_group": "P2_1/m", "cell": {"a": 12.144, "b": 3.975, "c": 12.886, "beta": 107.36}, "sites": [["Sb", "2e", 0.0615, 0.25, 0.3409], ["Sb", "2e", 0.4337, 0.25, 0.86], ["Sb", "2e", 0.6449, 0.25, 0.5581], ["As", "2e", 0.8165, 0.25, 0.0622], ["Se", "2e", 0.0436, 0.25, 0.8763], ["Se", "2e", 0.2476, 0.25, 0.2772], ["Se", "2e", 0.3838, 0.25, 0.0486], ["Se", "2e", 0.4344, 0.25, 0.6081], ["Se", "2e", 0.7417, 0.25, 0.2185], ["Se", "2e", 0.8687, 0.25, 0.5101]]}}, "values": {"formation_energy_eV_per_atom": -0.206, "energy_above_hull_meV_per_atom": 44, "cohesive_energy_eV_per_atom": 2.97, "band_gap_eV": 0.14, "gap_is_direct": false, "least_direct_gap_eV": 0.31, "density_g_per_cm3": 5.44, "volume_Å3_per_atom": 27.92, "magnetic_order": "none", "formation_energy_with_spin_orbit_eV_per_atom": -0.2, "band_gap_with_spin_orbit_eV": 0.12, "least_direct_gap_with_spin_orbit_eV": 0.29, "dimensions_of_bonding": 2, "is_polar": false, "nearest_neighbours_Å": {"As–Se": 2.42, "Sb–Se": 2.6}, "neighbours": {"Sb1": "5 Se (1 at 2.60, 2 at 2.69 and 2 at 3.34 Å) [SbSe₃ trigonal pyramid; 1 more Se at 3.50 Å]", "Sb2 and Sb3": "6 Se at 2.63 to 3.19 Å [SbSe₆ octahedron, uneven bonds, angles 83 to 99°]", "As": "3 Se (1 at 2.42 and 2 at 2.55 Å) [AsSe₃ trigonal pyramid]", "Se1": "2 As at 2.55 Å (100° apart) and 2 Sb at 3.34 Å", "Se2 and Se3": "3 Sb at 2.60 to 2.91 Å", "Se4": "4 Sb (1 at 2.79, 2 at 2.83 and 1 at 3.19 Å)", "Se5": "1 As at 2.42 Å and 2 Sb at 2.84 Å", "Se6": "3 Sb (2 at 2.69 and 1 at 2.92 Å)"}, "shortest_distances_of_other_pairs_Å": {"Sb–Sb": 3.9}, "lowest_mixture_of_other_formulas": [{"formula": "Sb2Se3", "space_group": "Pnma", "share_of_atoms": 0.75, "formation_energy_eV_per_atom": -0.289, "structure_is_from": "the Materials Project"}, {"formula": "As2Se3", "space_group": "P2_1/c", "share_of_atoms": 0.25, "formation_energy_eV_per_atom": -0.137, "structure_is_from": "the Materials Project"}], "energy_above_that_mixture_meV_per_atom": 44}, "notes_on_the_results": {"notes": ["DFT reaches this structure both by itself and after a learned potential has taken the relaxation's first steps. No distortion of lower symmetry was looked for, except any that an order of spins or orbitals brings, so the crystal may be unstable against one.", "With a gap as narrow as this crystal's, r²SCAN+rVV10 can put the wrong valley lowest, as it does in Ge.", "In a separate calculation of its elastic constants at 0 K, a strain lowered the structure's energy, so it came out mechanically unstable. These values are for it undistorted.", "Through its 5 Se, Sb1 shares edges with 4 Sb and 1 As, and corners with 2 As. Through its 6 Se, Sb2 shares edges with 4 Sb, and corners with 3 Sb (Sb–Se–Sb 115 to 132°) and 2 As. Through its 6 Se, Sb3 shares edges with 6 Sb, and corners with 3 Sb (Sb–Se–Sb 115 to 132°). Through its 3 Se, As shares an edge with 1 Sb, and corners with 4 Sb and 2 As (As–Se–As 100°).", "The strongest bonds, judged by their lengths, form layers, and the shortest contact between those is Sb–Se at 3.34 Å.", "No moments survive from a start with parallel spins.", "The band gap is indirect, from a point near k = (0.5, 0.16, −0.49) to a point near k = (0.24, 0, 0.02). The least direct gap lies at a point near k = (0.24, 0, 0.02). Here k is in the reciprocal axes of the conventional cell.", "Spin–orbit coupling changes the gap by at most a third, and on average narrows the direct gaps by under a third of the least one, so the bands are taken not to be inverted by it. Its band edges weren't searched for again with spin–orbit coupling, so its gap with that may be too wide.", "In r²SCAN+rVV10, a gap as narrow as this crystal's is often half the real one, or less."]}, "run_times": {"relaxation_and_ground_state": ["The learned potential PET-MAD, first guess at the structure, which DFT may not use (20 atoms): 14 s on 4 vCPUs (AMD EPYC).", "r²SCAN+rVV10 single point, 3 runs (20 atoms, spin-polarised): from 8 s (24 k-points, light settings) to 12 s (18 k-points) on 16 vCPUs (AMD EPYC), summing to 31 s.", "r²SCAN+rVV10 single point, 2 runs (20 atoms, 24 k-points): 14 s (light settings) and 18 s on 4 vCPUs (AMD EPYC).", "r²SCAN+rVV10 relaxation, 4 runs (20 atoms): from 13 s (18 k-points, 6 steps) to 59 s (72 k-points, 11 steps) on 16 vCPUs (AMD EPYC), summing to 1.8 min.", "r²SCAN+rVV10 single point with band energies, 3 runs (20 atoms, 48 k-points): from 14 s (bands at 15 k-points) to 32 s (bands at 102 k-points) on 16 vCPUs (AMD EPYC), summing to 63 s.", "r²SCAN+rVV10+SOC single point with band energies (20 atoms, 24 k-points, bands at 15 k-points): 34 s on 16 vCPUs (AMD EPYC).", "Together these used 66 vCPU-minutes."]}}